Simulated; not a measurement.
{"formula": "FeGe", "space_group": "P2_13", "property": "relaxed structure and ground state", "method": {"name": "r²SCAN+D4", "program": "dft", "in_general": "The crystal is relaxed with density functional theory in a plane-wave PAW code, using r²SCAN+D4, with spin. That is r²SCAN, a meta-GGA functional, with the D4 correction for dispersion forces. DFT starts from a learned potential's guess (PET-MAD or PET-OMat) where that lies near the starting structure, and from the starting structure too where the guess goes far. A few collinear magnetic orders are tried wherever a moment survives, and the relaxation keeps the starting symmetry unless such an order lowers it. All this is at 0 K, for perfectly ordered crystals, without zero-point energy, spin–orbit coupling or a Hubbard U. D4 adds an attraction between pairs of atoms, whose strength goes by their elements, their numbers of neighbours and their estimated charges, and a term for triples. For many elements the pairs' strength can change abruptly with the number of neighbours, which put steps of up to 40 meV per atom in the energies of their measured crystals as we scaled the cells. Such steps turned up with Be, Na, Mg, K, Ca, Cr, Mn, Fe, Co, Ni, Rb, Sr, Tc, Ru, Pd, In, Sn, Cs, Ba, Eu, Re, Os, Tl and Pb, though seldom with some of them. Smaller ones, of up to about 7 meV per atom, also turned up with some of the other elements, most often Mo and W.", "caveats": ["In our tests, without D4, r²SCAN made most magnetic metals' net moments too large, a few by over half. A weak moment can be several times too large, and even a large one may not be real.", "r²SCAN puts the magnetic metals Cr, Fe and Co too low in energy beside many of their compounds, so one that has been made can seem unstable, most of all where that element is among its competing phases. In our tests, the formation energies of CoSb, Co₂P, Zr₂Co, HfCo₂, FeGe, FeSi and Cr₃Si lay about 0.1 to 0.2 eV per atom above measured ones, but those of Pt's alloys with Cr or Fe (CrPt₃, FePt, FePt₃ and Fe₃Pt) lay about as far below."]}, "notes": ["r²SCAN puts the magnetic metals Cr, Fe and Co too low in energy beside many of their compounds, so one that has been made can seem unstable, most of all where that element is among its competing phases. In our tests, the formation energies of CoSb, Co₂P, Zr₂Co, HfCo₂, FeGe, FeSi and Cr₃Si lay about 0.1 to 0.2 eV per atom above measured ones, but those of Pt's alloys with Cr or Fe (CrPt₃, FePt, FePt₃ and Fe₃Pt) lay about as far below.", "In our tests, without D4, r²SCAN made most magnetic metals' net moments too large, a few by over half. A weak moment can be several times too large, and even a large one may not be real.", "The dispersion term of r²SCAN+D4 can change abruptly with an atom's number of neighbours. As we scaled measured crystals' cells, this put steps of up to 39 meV per atom in the energies of some with Fe. We didn't check this crystal or its elements' references for such a step. One could make its cell and energy wrong."], "structure": {"cell": {"a": 4.663}, "sites": [["Fe", "4a", 0.114, 0.114, 0.114], ["Ge", "4a", 0.407, 0.407, 0.407]], "relaxed_in": "r²SCAN+D4", "starting_structure": "a measured one from the Crystallography Open Database", "before_relaxation": {"space_group": "P2_13", "cell": {"a": 4.689}, "sites": [["Fe", "4a", 0.115, 0.115, 0.115], ["Ge", "4a", 0.408, 0.408, 0.408]]}}, "values": {"volume_Å3_per_atom": 12.68, "density_g_per_cm3": 8.41, "formation_energy_eV_per_atom": 0.085, "band_gap_eV": 0.0, "magnetic_order": "antiferromagnetic", "net_spin_moment_μB_per_formula_unit": 0.0, "largest_atomic_spin_moment_μB": 1.98}, "measured": ["Measured at an unlisted temperature: a = 4.689 Å (Lebech et al., Journal of Physics: Condensed Matter 1, 6105, 1989; COD 1524803). The relaxed volume is 1.6% smaller. In the measured cell, the relaxed fractional coordinates put every atom within 0.01 Å of its measured place."], "notes_on_the_results": {"notes": ["Relaxed FeGe: space group P2_13, 8 atoms in the primitive cell, 12.68 Å³ per atom, 8.41 g/cm³", "Neighbours: Fe has 7 Ge (1 at 2.37, 3 at 2.44 and 3 at 2.62 Å) and 6 Fe at 2.86 Å. Ge has 7 Fe (1 at 2.37, 3 at 2.44 and 3 at 2.62 Å). The shortest Ge–Ge distance is 2.89 Å.", "Formation energy: 0.085 eV per atom, from ferromagnetic bcc Fe (space group Im-3m) and Ge (space group Fd-3m).", "Magnetism: undecided, since the lowest states are too close to rank with confidence. One has a net moment of 1.0 μB per formula unit, and the results here are for another, which is antiferromagnetic, with no net moment. Spins are opposed in 1/3 of the Fe–Fe pairs at 2.86 Å. The moments within atomic spheres, whose radii are about 0.4 of each atom's shortest bond and so grow with it, are Fe ±1.98 and ±1.87; Ge ±0.08 and 0.00 μB.", "This is the lowest state found from 16 collinear starts. On the structure relaxed from parallel spins, rougher runs with fewer k-points give the states these energies in meV per Fe, by the share of Fe–Fe pairs that are opposed: parallel, 0; half at 2.88 Å, half at 4.30 Å and half at 4.50 Å, +1.9; this order (1/3 at 2.88 Å, 2/3 at 4.30 Å and 1/3 at 4.50 Å), +3.9; 1/3 at 2.88 Å, 1/3 at 4.30 Å and 2/3 at 4.50 Å, +7.7. With each relaxed and with the full k-points, this state lies 17.1 meV per Fe below parallel spins. The list leaves out further states, from +15.3 up.", "This order strains the crystal by up to 2.0% and shifts atoms by up to 0.07 Å, which is averaged out in the structure above.", "Band gap (r²SCAN+D4): none, so it is a metal. The density of states at the Fermi level, averaged over about 0.1 eV, is 0.39 per eV per atom."]}, "run_times": {"this_calculation": ["r²SCAN+D4 single point, 8 runs (8 atoms): from 8 s (432 k-points, light settings) to 31 s (864 k-points, spin-polarised) on 4 vCPUs (AMD EPYC), summing to 2.2 min.", "r²SCAN+D4 single point, 18 runs (spin-polarised): from 9 s (16 atoms, 5×5×5 k-mesh, light settings) to 2.2 min (8 atoms, 864 k-points) on 16 vCPUs, summing to 9.1 min.", "r²SCAN+D4 relaxation, 5 runs (spin-polarised): from 17 s (8 atoms, 432 k-points, 10 steps) to 46 s (16 atoms, 180 k-points, 8 steps) on 16 vCPUs, summing to 2.6 min.", "r²SCAN+D4 single point with band energies (16 atoms, 432 k-points, bands at 304 k-points, spin-polarised): 5.2 min on 16 vCPUs (AMD EPYC).", "Together these used 4.6 vCPU-hours."]}}